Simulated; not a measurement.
{"formula": "MgTe", "space_group": "P6_3mc", "property": "point defect", "of": {"defect": "Sb on Te's site"}, "method": {"name": "HSE06 supercell at one k-point, with the atoms held where r²SCAN+rVV10 left them after a search in PBEsol, and corrected for its size", "program": "VASP 6.6.1, with our DFT code for the band gap and the permittivities, and pydefect 0.10.1 for the correction", "known_error": "Only two deep acceptors' levels were checked, which were 0.06 and 0.13 eV deeper than measured."}, "notes": ["Charges from +3 to −1 were calculated, in a supercell of 48 atoms whose images lie 11.8 Å apart. There, at one mean-value k-point, away from Γ, VASP relaxed 17 defect structures with PBEsol, and then, with r²SCAN+rVV10, the best at each charge that the defect held. A relaxation stops, often at its first step in the second functional, once it is predicted to gain under 4 meV more in the first or 8 meV in the second, and that gain is counted. One that runs out of steps may have up to 50 meV left. The size correction (after Kumagai and Oba) uses a static permittivity of 7.1 to 7.5 by axis.", "The remaining notes are on the crystal's structure and ground state.", "The gap in r²SCAN+rVV10 is typically 20 to 30% too narrow, by our tests.", "With spin–orbit coupling a gap in r²SCAN+rVV10 is usually too narrow, so it needn't be nearer the real one than the gap without."], "caution": "Some of these results are doubtful; see the notes after them.", "values": {"host_band_gap_eV": 3.38, "stable_charges": [3, 1, 0, -1], "further_charges_may_be_stable": true, "transition_levels": [{"charges": "+3/+1", "above_valence_band_eV": 0.27, "below_conduction_band_eV": 3.11}, {"charges": "+1/0", "above_valence_band_eV": 0.75, "below_conduction_band_eV": 2.63}, {"charges": "0/-1", "above_valence_band_eV": 1.11, "below_conduction_band_eV": 2.27}]}, "structure": {"cell": {"a": 4.559, "c": 7.426}, "sites": [["Mg", "2b", "1/3", "2/3", 0], ["Te", "2b", "1/3", "2/3", 0.3762]], "relaxed_in": "r²SCAN+rVV10", "starting_structure": "a measured one from the Crystallography Open Database"}, "ground_state": {"method": "r²SCAN+rVV10", "program": "our DFT code", "energy_above_hull_meV_per_atom": 0, "magnetic_order": "none"}, "notes_on_the_results": {"notes": ["VASP then ran HSE06 on five of the defect's structures and on the perfect cell, with the atoms held. Those are the states that were stable in r²SCAN or might become so, and the hybrid hasn't tested any other charge. The valence-band top is the perfect cell's highest level, moved by r²SCAN's step from its k-point to the true top, and the gap of 3.4 eV is HSE06's by our DFT code. These values leave out spin–orbit coupling, which narrows the ground state's gap by 0.26 eV.", "As the Fermi level rises through the gap, the defect's charge goes from +3 to +1, then 0, then −1. (+3/+1) lies 0.27 eV above the valence-band top and 3.11 eV below the conduction-band bottom. It takes more than one electron at once, but there the charge +2 lies 0.08 eV higher, so near that a negative U isn't shown. (+1/0) lies 0.75 eV above the valence-band top and 2.63 eV below the conduction-band bottom. (0/−1) lies 1.11 eV above the valence-band top and 2.27 eV below the conduction-band bottom.", "Counting from the valence-band top, the study from r²SCAN+rVV10's energies, in the same gap, has (+3/+2) at 0.19 eV; (+2/+1) at 0.25 eV; (+1/0) at 0.57 eV; (0/−1) at 1.17 eV.", "At a charge of −1, it has 4 Mg at 2.71 Å, where Te had 4 Mg at 2.79 Å. At a charge of 0, with one unpaired electron and 65% of the atoms' spin on one Sb, it has 4 Mg at 2.76 to 2.87 Å, where Te had 4 Mg at 2.79 Å. At a charge of +1, it has 3 Mg at 2.71 to 2.85 Å and 1 Te at 2.98 Å, where Te had 4 Mg at 2.79 Å, and lies 1.0 Å off the site, and 2 Mg atoms have moved 1.4 Å off their sites. At a charge of +3, it has 4 Te at 2.95 to 3.59 Å and 3 Mg at 2.97 to 3.41 Å, where Te had 4 Mg at 2.79 Å, and lies 2.6 Å off the site, and one Mg atom has moved 1.5 Å away from the defect's site.", "That near the valence-band top, and at so high a charge, (+3/+1) may not lie in the gap at all, given the error of the correction for the cell's size.", "At a charge of +3 it has moved so far that it is really an interstitial beside a vacancy. Only the nearest neighbours are listed, so longer bonds may be left out.", "HSE06 often makes so wide a gap too narrow, by a few tenths of an eV or, in the widest, by over 2 eV, so levels may lie further from one edge or both than is given, and one just inside the true gap may be missed."]}, "run_times": {"this_property": ["Our DFT code, r²SCAN single point, 2 runs (4 atoms): 2 s (75 k-points) and 3 s (320 k-points) on 4 vCPUs (AMD EPYC).", "Our DFT code, r²SCAN single point with band energies, 3 runs (4 atoms): from 2 s (75 k-points, bands at 3 k-points) to 5 s (75 k-points, bands at 60 k-points) on 4 vCPUs (AMD EPYC), summing to 10 s.", "Our DFT code, HSE06 single point with band energies (4 atoms, 48 k-points, bands at 3 k-points): 14 s on 16 vCPUs (Intel Xeon).", "Our DFT code, r²SCAN DFPT Γ-point phonons, permittivity and Born charges with their ground state (4 atoms, 75 k-points, 600-point k-mesh for the field's response in a reduced basis): 68 s on 4 vCPUs (AMD EPYC).", "pydefect, finite-size charge corrections, 22 runs: 2 to 3 s each on 4 vCPUs, summing to 49 s.", "Its runs, timed or not, include those on the perfect crystal, and the semilocal search for the defect's structures."]}}